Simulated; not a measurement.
{"formula": "Na2Cr2VSe6", "space_group": "C2/m", "property": "magnetic ground state among collinear orders", "method": {"name": "r²SCAN", "program": "dft", "known_error": "On metals of V to Ni other than oxides and halides in our tests, it told rightly whether a magnet has a net moment or is an antiferromagnet in 82 of 96, made strong magnets' net moments 14% too large on average, and gave moments to 13 of 22 that have no magnetic order. Its competing phases and elements may have used any of our builds. Put on one zero, their energies agreed within 0.13 meV per atom in nine of ten, but about one magnetic run in fifty ended in another state."}, "notes": ["The moments are spins alone, and a site's is that within a sphere whose radius is about 0.4 of its atom's shortest bond.", "A label such as Se1 counts that element's sites, in the structure's order.", "The polarisation is averaged over about 0.1 eV.", "Moments that are too large can reverse the polarisation's sign, as they do in iron.", "In our tests r²SCAN made most magnetic metals' net moments too large, a few by over half. A weak moment can be several times too large, and even a large one may not be real.", "Without a U, r²SCAN can turn an insulating sulfide or selenide with moments into a metal, as r²SCAN did GaV₄S₈ in our tests, though most such metals had no gap in HSE06 either."], "caution": "Some of these results are doubtful; see the notes after them.", "structure": {"cell": {"a": 6.361, "b": 10.918, "c": 7.319, "beta": 107.02}, "sites": [["Na", "4g", 0, 0.1658, 0], ["Cr", "4h", 0, 0.3314, 0.5], ["V", "2c", 0, 0, 0.5], ["Se", "4i", 0.2683, 0, 0.298], ["Se", "8j", 0.2369, 0.1652, 0.7034]], "relaxed_in": "r²SCAN", "starting_structure": "a calculated one from the Alexandria database"}, "values": {"magnetic_order": "ferromagnetic", "kind_of_order_is_decided_in_this_method": false, "net_moment_μB_per_formula_unit": 7.02, "magnetisation_T": 0.34, "site_moments_μB": {"Cr": 2.92, "V": 1.55, "Se1": -0.13, "Se2": -0.14}, "spin_polarisation_at_fermi_level_percent": 83, "list_of_orders": [{"order": "parallel spins", "energy_meV_per_magnetic_atom": 0}, {"order": "spins opposed in none of the Cr–V pairs at 3.62 Å and all of the Cr–Cr pairs at 7.29 Å", "energy_meV_per_magnetic_atom": 1.5}, {"order": "spins opposed in half of the Cr–V pairs at 3.62 Å and all of the Cr–Cr pairs at 7.29 Å", "energy_meV_per_magnetic_atom": 31}, {"order": "spins opposed in all of the Cr–V pairs at 3.62 Å and all of the Cr–Cr pairs at 7.29 Å", "energy_meV_per_magnetic_atom": 33}, {"order": "Cr opposed to V (spins opposed in all of the Cr–V pairs at 3.62 Å and none of the Cr–Cr pairs at 7.29 Å)", "energy_meV_per_magnetic_atom": 34}]}, "ground_state": {"method": "r²SCAN", "program": "dft", "energy_above_hull_meV_per_atom": 25}, "notes_on_the_results": {"notes": ["By their coarse meshes of k-points, the list's energies can be several meV off.", "The magnetic order is undecided, since the lowest states are too close to rank with confidence. One of them has opposed spins and no net moment, and the values are for another.", "This is the lowest state found from 16 collinear starts. The list's distances and energies, per Cr or V atom, are from rougher runs with fewer k-points, on the structure relaxed from parallel spins. With the full k-points, and relaxed only where that promised a gain, the best other state lies 1.5 meV per Cr or V atom higher. The list leaves out further states, from +31 up.", "The minority spin has a gap of 1.16 eV, with the Fermi level within 0.05 eV of its lower edge."]}}